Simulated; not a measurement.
{"material": "Mg on AlGaN₂(000-1)", "family": "contacts to nitride semiconductors", "design": {"semiconductor": "AlGaN2", "face": "(000-1)", "contact": "Mg"}, "name": "Mg on AlGaN₂(000-1)", "semiconductor": "AlGaN2", "semiconductor_face": "(000-1)", "contact": "Mg", "contact_structure": "hcp", "contact_space_group": "P6_3/mmc", "spin": "none, so any magnetic order is left out", "terminating_element": null, "segregated_element": null, "method": "Periodic cells of alternating semiconductor and contact, each with two interfaces and its own orientation of the contact, which takes the strain. The learned potential PET-MAD chose each cell's endings and arrangement. Our DFT code then relaxed all but the semiconductor's middle in r²SCAN (PAW, 480 eV). A barrier joins r²SCAN's Fermi level to the bulk's HSE06 band edges through the electrostatic potential in that middle, with spin–orbit coupling in the valence edge. It is the named face's, and the interface energy is the mean of that face's and the opposite one's. The interface energy is against the bulk semiconductor and the strained contact, whose strain energy is the learned potential's, at the chemical potentials given, which are in the middle of any range that is left free, and against the pure element for any added atoms. That with no reservoir has each cell at the potentials that favour it least, of those that the two crystals allow with the difference between the two mixed elements held as given. A relaxation has settled once its forces are under 0.12 eV/Å and the next step promises under 0.03 eV, or once they are under 0.35 eV/Å and two steps have gained under 0.03 eV.", "check_against_measurements": {"summary": "This method failed its comparison with measurements on such contacts. Against published electron barriers of 13 contacts on GaN and AlN, it was 1.16 eV off (root mean square), though studies of n-type and p-type layers differ by more than that among themselves. Within one study, the difference between two contacts was 1.00 eV off, which is worse than the 0.42 eV of predicting none. AlGaN₂, BN, most compounds and interface energies are unchecked. That comparison came before the search was made to favour stoichiometric faces, and a rerun of most of its cases was still worse than predicting none. The calculated gaps of GaN and AlN are 3.15 and 5.61 eV, against a measured 3.43 (Liu et al., MRS Proceedings) and 6.02 (Physical Review B 82, 075208, 2010). So these values are this method's, and aren't known to be a real contact's.", "properties": {}}, "notes": ["across this face the ordered alloy is a stack of pure planes, and each face is tried with only three of its four endings, so which parent compound's layer the contact meets, and a surplus of up to a plane, needn't be a preference", "on this polar face the barrier is rough, as the potential's slope in the semiconductor's middle is followed in a straight line to the face", "every interface is clean and at 0 K; the search lets the outer 3 to 4 Å of each crystal mix, which for a reactive metal can take up most or all of the contact, as that may be only 11 Å thick", "the search is short and can miss the lowest arrangement, and the barriers have no image lowering or band bending", "the k-mesh is shifted to leave out the zone's centre, so states at a band's very edge aren't sampled; a negative barrier means that the Fermi level lies in the band, and its size is rough", "VASP supplied the band edges' small steps from the k-mesh to the true extrema, and the spin–orbit shift", "the two mixed elements' chemical potentials differ as the energies of formation of AlN and GaN do, or as nearly as the contact allows", "in choosing the cells, any more or less N than a stoichiometric face has was priced at whichever end of the semiconductor's range of chemical potentials favours it least", "AlGaN₂ is an ordered crystal, which stands for the alloy with equal parts", "the search could add or remove outer atoms, so the element that meets the contact needn't be the one that usually ends this face"], "caution": "Some of these results are doubtful; see the notes after them.", "electron_barrier_eV": 2.55, "hole_barrier_eV": 1.64, "hse06_band_gap_eV": 4.18, "interface_energy_J_per_m2": -0.17, "interface_energy_with_no_reservoir_J_per_m2": 0.64, "values_are": "means over the cells", "cells_without_a_result": 0, "barrier_standard_error_eV": 0.27, "barrier_standard_error_is": "from the 0.27 eV by which such a contact's cells usually scatter", "chemical_potentials_against_the_elements_eV": {"Al": -2.6, "Ga": -0.65, "N": -0.65, "Mg": 0.0}, "cells": [{"contact_face": "(0001)", "contact_strains_percent": [-1.1, -1.1], "area_angstrom2": 25.7, "formula": "Al12Ga12Mg21N28", "electron_barrier_eV": 2.55, "hole_barrier_eV": 1.64, "interface_energy_J_per_m2": -0.17, "rough_electron_barrier_at_the_opposite_face_eV": 1.07, "depth_of_the_deepest_atom_whose_bonding_differs_from_the_bulks_angstrom": 5.4, "k_mesh": [6, 6, 1], "largest_force_eV_per_angstrom": 0.028, "relaxation_settled": true, "thickest_mixed_layer_angstrom": 1.2, "contact_atoms": 21, "contact_atoms_over_3.6_angstrom_from_the_semiconductors": 9, "structure_from_the_learned_potential": {"lattice_angstrom": [[4.718, 2.724, 0.0], [-4.718, 2.724, 0.0], [-1.481, -2.798, 38.662]], "species": ["Mg", "Mg", "Mg", "N", "N", "N", "Mg", "Mg", "Mg", "N", "N", "N", "Ga", "Ga", "Ga", "Al", "Al", "Al", "N", "N", "N", "Ga", "Ga", "Ga", "N", "N", "N", "Al", "Al", "Al", "N", "N", "N", "Ga", "Ga", "Ga", "N", "N", "N", "Al", "Al", "Al", "N", "N", "N", "Ga", "Ga", "Ga", "N", "N", "N", "Al", "Al", "Al", "N", "N", "N", "Mg", "Mg", "Mg", "N", "Mg", "Mg", "Mg", "Mg", "Mg", "Mg", "Mg", "Mg", "Mg", "Mg", "Mg", "Mg"], "cartesian_positions_angstrom": [[-0.145, 3.671, -13.082], [-1.702, 6.424, -13.082], [1.457, 6.397, -13.082], [-1.702, 2.773, -11.997], [-3.276, 5.496, -12.088], [-0.13, 5.499, -12.087], [-0.086, 7.288, -11.004], [1.399, 4.562, -11.019], [-1.701, 4.64, -11.019], [1.403, 4.579, -8.956], [-0.124, 7.31, -8.918], [-1.713, 4.63, -8.957], [2.993, 5.51, -8.765], [-0.139, 5.495, -8.123], [-3.278, 5.507, -8.123], [-1.566, 2.721, -5.048], [-0.009, -0.001, -5.549], [1.567, 2.732, -5.548], [-3.146, 3.63, -4.853], [-1.575, 0.903, -4.829], [0.003, 3.637, -4.823], [-3.145, 3.632, -2.846], [-1.573, 0.908, -2.846], [0.0, 3.632, -2.846], [-1.573, 2.724, -2.178], [0.0, 0.0, -2.178], [1.573, 2.724, -2.178], [-1.573, 2.724, -0.286], [0.0, 0.0, -0.286], [1.573, 2.724, -0.286], [-3.145, 3.632, 0.286], [-1.573, 0.908, 0.286], [0.0, 3.632, 0.286], [-3.145, 3.632, 2.252], [-1.573, 0.908, 2.252], [0.0, 3.632, 2.252], [-1.573, 2.724, 2.919], [0.0, 0.0, 2.919], [1.573, 2.724, 2.919], [-1.572, 2.724, 4.817], [0.001, 0.0, 4.817], [1.574, 2.724, 4.817], [-3.145, 3.632, 5.387], [-1.572, 0.908, 5.387], [0.0, 3.632, 5.387], [-0.001, 3.633, 7.352], [1.574, 0.91, 7.352], [-1.572, 0.908, 7.352], [1.571, 2.727, 8.012], [-1.574, 2.723, 8.012], [-4.716, 2.725, 8.013], [1.57, 2.728, 9.904], [-1.571, 2.721, 9.905], [0.005, 0.005, 9.905], [-0.002, 3.636, 10.491], [3.145, 3.63, 10.489], [1.577, 0.911, 10.49], [3.148, 3.571, 12.506], [1.634, 0.947, 12.507], [-0.054, 3.671, 12.509], [3.151, 1.823, 13.658], [4.657, 2.698, 14.898], [-1.572, 2.804, 14.9], [1.637, 2.696, 14.898], [3.137, 1.819, 17.59], [-0.009, 1.819, 17.456], [-3.156, 1.82, 17.455], [1.553, 2.731, 20.11], [-1.584, 2.716, 20.115], [-0.002, 0.007, 20.115], [3.129, 1.813, 22.73], [-0.011, 1.813, 22.727], [-3.159, 1.809, 22.727]]}, "structure_relaxed_in_r2scan": {"lattice_angstrom": [[4.718, 2.724, 0.0], [-4.718, 2.724, 0.0], [-1.485, -2.77, 38.646]], "species": ["Mg", "Mg", "Mg", "N", "N", "N", "Mg", "Mg", "Mg", "N", "N", "N", "Ga", "Ga", "Ga", "Al", "Al", "Al", "N", "N", "N", "Ga", "Ga", "Ga", "N", "N", "N", "Al", "Al", "Al", "N", "N", "N", "Ga", "Ga", "Ga", "N", "N", "N", "Al", "Al", "Al", "N", "N", "N", "Ga", "Ga", "Ga", "N", "N", "N", "Al", "Al", "Al", "N", "N", "N", "Mg", "Mg", "Mg", "N", "Mg", "Mg", "Mg", "Mg", "Mg", "Mg", "Mg", "Mg", "Mg", "Mg", "Mg", "Mg"], "cartesian_positions_angstrom": [[-0.108, 3.659, -13.02], [-1.667, 6.408, -13.019], [1.495, 6.382, -13.02], [-1.665, 2.759, -11.979], [-3.239, 5.483, -12.054], [-0.093, 5.484, -12.055], [-0.049, 7.274, -10.957], [1.439, 4.551, -10.959], [-1.665, 4.623, -10.959], [1.478, 4.549, -8.909], [-0.042, 7.276, -8.898], [-1.639, 4.599, -8.908], [3.075, 5.476, -8.7], [-0.066, 5.471, -8.096], [-3.209, 5.475, -8.095], [-1.585, 2.727, -5.061], [-0.02, 0.005, -5.543], [1.554, 2.731, -5.543], [-3.16, 3.636, -4.83], [-1.588, 0.91, -4.822], [-0.013, 3.638, -4.821], [-3.145, 3.632, -2.846], [-1.573, 0.908, -2.846], [0.0, 3.632, -2.846], [-1.573, 2.724, -2.178], [0.0, 0.0, -2.178], [1.573, 2.724, -2.178], [-1.573, 2.724, -0.286], [0.0, 0.0, -0.286], [1.573, 2.724, -0.286], [-3.145, 3.632, 0.286], [-1.573, 0.908, 0.286], [0.0, 3.632, 0.286], [-3.145, 3.632, 2.252], [-1.573, 0.908, 2.252], [0.0, 3.632, 2.252], [-1.573, 2.724, 2.919], [0.0, 0.0, 2.919], [1.573, 2.724, 2.919], [-1.572, 2.724, 4.818], [0.0, 0.0, 4.818], [1.573, 2.724, 4.818], [-3.145, 3.633, 5.382], [-1.572, 0.908, 5.382], [0.0, 3.633, 5.382], [0.0, 3.633, 7.352], [1.574, 0.909, 7.352], [-1.572, 0.908, 7.351], [1.573, 2.726, 8.003], [-1.572, 2.724, 8.002], [-4.717, 2.726, 8.002], [1.57, 2.728, 9.903], [-1.572, 2.721, 9.902], [0.005, 0.004, 9.903], [-0.004, 3.636, 10.477], [3.146, 3.629, 10.48], [1.579, 0.912, 10.477], [3.146, 3.562, 12.501], [1.628, 0.947, 12.497], [-0.055, 3.67, 12.497], [3.146, 1.813, 13.668], [4.643, 2.683, 14.931], [-1.574, 2.818, 14.938], [1.647, 2.682, 14.931], [3.142, 1.827, 17.622], [0.008, 1.818, 17.486], [-3.161, 1.819, 17.485], [1.554, 2.728, 20.093], [-1.579, 2.703, 20.098], [0.007, 0.004, 20.094], [3.138, 1.809, 22.701], [-0.007, 1.805, 22.704], [-3.152, 1.803, 22.703]]}}], "notes_on_the_results": {"notes": ["in cell 1 the two interfaces together hold much more N than the semiconductor's formula gives, as the search could add and remove atoms; a real contact with less N to draw on could have another barrier", "a negative interface energy may mean that the two crystals gain by reacting, or may come from where a free chemical potential was put in its range. The barrier is that of the arrangements found, and another search could give a different one", "the search could add or remove atoms at the chemical potentials given, as if from a reservoir, and the interface energy includes what that gained; had the two crystals been their only source, with pure elements left over or the alloy's proportions shifted, the same cells would give 0.64 J/m², or less if those elements reacted in turn"]}, "run_times": ["structure search with the learned potential PET-MAD, 2 runs (73 to 170 atoms): 407 to 971 s each on 16 vCPUs (AMD EPYC).", "r²SCAN relaxation in our DFT code (73 atoms): 85 s on 16 vCPUs (AMD EPYC).", "r²SCAN single point in our DFT code (73 atoms): 205 s on 16 vCPUs (AMD EPYC)."]}